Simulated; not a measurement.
{"formula": "GeS", "space_group": "Pnma", "property": "lattice thermal conductivity", "of": {"temperature_K": 300}, "method": {"name": "the phonons' Boltzmann equation with three-phonon, four-phonon and isotope scattering, and wave-like tunnelling between branches, on forces from r²SCAN+rVV10", "program": "The DFT code, phono3py 4.13 and FourPhonon 1.3, with our own scripts for the force constants", "known_error": "In our test of r²SCAN+rVV10 near 300 K on 14 crystals of layers or chains, and none of molecules, it was typically a factor of 1.4 from the measured value, and mostly too high."}, "notes": ["The conductivity is a mean over directions, for the perfect lattice as it is at 0 K, whether or not that survives to this temperature.", "The force constants were fitted to the forces in 140 randomly displaced supercells, with Born charges found by perturbation theory with r²SCAN.", "Across weak bonds the value is the least sure: in three layered crystals, other random supercells moved it by 11 to 24%, and the ratio of the best direction to the worst by up to 37%.", "The strongest bonds set the cubic forces' share, which says little of a loosely held atom.", "The carriers' medians are weighted by the heat that each mode carries, and that of the free path needn't be the product of the other two. These medians follow whichever modes still carry the heat, so more scattering can raise them.", "The carriers' speed along a direction is only its part that way, and the figures that name no direction are of the mean.", "Branches are counted from the lowest at each wavevector.", "The phonons' mesh has 1,275 wavevectors, and a listed mode's share of the heat is that of all its equivalent wavevectors together. The modes nearest Γ also stand for the longer waves that the mesh misses, so their shares, and those of the lowest frequencies, depend on the mesh.", "Tunnelling between branches is in the conductivity, and is left out of the shares of the heat and of the medians. Tunnelling isn't calculated again for any figure in grains, with one isotope or without four-phonon scattering.", "The grains' walls are taken to scatter every phonon.", "Wavevectors q are in the reciprocal axes of the conventional cell.", "The remaining notes are on the crystal's structure and ground state.", "The gap in r²SCAN+rVV10 is typically 20 to 30% too narrow, by our tests."], "values": {"conductivity_W_per_m_K": 5.7, "conductivity_by_axis_W_per_m_K": {"a": 1.9, "b": 11, "c": 4.2}, "isotopically_pure_conductivity_W_per_m_K": 6.0, "conductivity_in_100_nm_grains_W_per_m_K": 4.2, "lattice_thermal_diffusivity_mm2_per_s": 3.1, "isochoric_heat_capacity_MJ_per_m3_K": 1.82, "heat_carriers": {"median_free_path_nm": 24, "median_speed_km_per_s": 2.0, "median_lifetime_ps": 11, "percent_of_heat_capacity_that_carries_half_the_heat": 3.0}, "heat_carriers_along_the_best_direction": {"median_speed_km_per_s": 1.9, "median_lifetime_ps": 9.8, "percent_of_heat_capacity_that_carries_half_the_heat": 2.9}, "heat_carriers_along_the_worst_direction": {"median_speed_km_per_s": 1.5, "median_lifetime_ps": 22, "percent_of_heat_capacity_that_carries_half_the_heat": 0.28}, "frequency_below_which_heat_is_carried_cm-1": {"50%": 60, "90%": 125}, "percent_of_heat_by_frequency_cm-1": {"0 to 25": 15, "25 to 50": 25, "50 to 75": 22, "75 to 100": 17, "100 to 125": 10, "125 to 150": 4, "150 to 175": 0, "175 to 200": 0, "200 to 225": 0, "225 to 250": 1, "over 250": 4}, "percent_of_heat_by_branch": {"1": 19, "2": 17, "3": 15, "4": 6, "5": 14, "6": 10, "7 to 24": 20}, "modes_that_carry_the_most_heat": [{"branch": 3, "at": "q = (0, 0, 1/15)", "equivalent_wavevectors": 2, "frequency_cm-1": 16, "speed_km_per_s": 3.1, "lifetime_ps": 210, "percent_of_heat": 2.5}, {"branch": 2, "at": "q = (0, 1/17, 0)", "equivalent_wavevectors": 2, "frequency_cm-1": 17, "speed_km_per_s": 3.1, "lifetime_ps": 96, "percent_of_heat": 1.2}, {"branch": 3, "at": "q = (0, 1/17, 0)", "equivalent_wavevectors": 2, "frequency_cm-1": 27, "speed_km_per_s": 4.8, "lifetime_ps": 40, "percent_of_heat": 1.2}, {"branch": 3, "at": "q = (1/5, 0, 0)", "equivalent_wavevectors": 2, "frequency_cm-1": 20, "speed_km_per_s": 3.0, "lifetime_ps": 71, "percent_of_heat": 1.1}, {"branch": 2, "at": "q = (0, 0, 1/15)", "equivalent_wavevectors": 2, "frequency_cm-1": 16, "speed_km_per_s": 3.1, "lifetime_ps": 90, "percent_of_heat": 1.0}, {"branch": 3, "at": "q = (0, 1/17, 1/15)", "equivalent_wavevectors": 4, "frequency_cm-1": 36, "speed_km_per_s": 4.7, "lifetime_ps": 20, "percent_of_heat": 1.0}, {"branch": 3, "at": "q = (1/5, 1/17, 0)", "equivalent_wavevectors": 4, "frequency_cm-1": 33, "speed_km_per_s": 3.9, "lifetime_ps": 25, "percent_of_heat": 1.0}, {"branch": 1, "at": "q = (1/5, 0, 1/15)", "equivalent_wavevectors": 4, "frequency_cm-1": 17, "speed_km_per_s": 2.0, "lifetime_ps": 93, "percent_of_heat": 0.9}], "heat_capacity_weighted_anharmonic_linewidth_percent_of_frequency": 1.2, "cubic_forces_at_classical_thermal_displacements_percent_of_harmonic": 18, "four_phonon_percent_of_heat_carrying_phonons_scattering": 9, "tunnelling_percent_of_conductivity": 3}, "measured": ["Measured: thermal conductivity 2 W/(m K) (single crystal, 298 K, approximate)."], "structure": {"cell": {"a": 10.573, "b": 3.605, "c": 4.424}, "sites": [["Ge", "4c", 0.1244, 0.25, 0.1302], ["S", "4c", 0.3476, 0.25, 0.9902]], "relaxed_in": "r²SCAN+rVV10", "starting_structure": "a measured one from the Crystallography Open Database"}, "ground_state": {"method": "r²SCAN+rVV10", "program": "dft", "energy_above_hull_meV_per_atom": 20, "magnetic_order": "none"}, "notes_on_the_results": {"notes": ["The conductivity would be 11% higher without four-phonon scattering, and 7% lower in the relaxation-time approximation.", "Our own correction for the longest sound waves, which phono3py's mesh samples poorly, gives 7% of the conductivity.", "A separate calculation of its harmonic spectrum, by frozen waves, found no imaginary mode at its own wavevectors."]}, "run_times": {"this_property": ["Drawing of randomly displaced supercells: 1 s on 4 vCPUs (AMD EPYC).", "r²SCAN+rVV10 single point, 104 runs: from 4 s (24 atoms, 20 k-points) to 16 s (40 atoms, 18 k-points) on 16 vCPUs (AMD EPYC), summing to 16 min.", "r²SCAN+rVV10 single point, 40 runs: from 8 s to 19 s (both of those: 24 atoms, 12 k-points) on 4 vCPUs (AMD EPYC), summing to 9.3 min.", "r²SCAN DFPT permittivity and Born charges with their ground state (8 atoms, 120 k-points, 576-point k-mesh for the density and further k-points of its own for the field's response): 35 s on 16 vCPUs (AMD EPYC).", "phono3py and FourPhonon, phonon Boltzmann transport with three-phonon scattering and randomly sampled four-phonon processes, after a fit of force constants to given forces (8 atoms, 1,275 three-phonon q-points): 3.0 min on 16 vCPUs (AMD EPYC).", "Together these used 5.7 vCPU-hours."]}}